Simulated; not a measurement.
{"formula": "(NH4)2NaInF6", "space_group": "Fm-3m", "property": "Bader charges", "method": {"name": "r²SCAN, with Bader's analysis of the density", "program": "our DFT code", "known_error": "In our tests on over 100 crystals, our DFT code's and VASP's mean charges of an element differed by 0.01 e in the median, and by about 0.3 e at most, in perchlorates, where our DFT code's match a calculation with all the electrons."}, "notes": ["A Bader charge is not an oxidation state: in a salt it's usually smaller, and in an alloy it also counts how the atoms share the space.", "Our own script averages the atoms' charges, and gives any maximum of the density on a bond between two like atoms of a non-metal or metalloid to those atoms.", "The remaining notes are on the crystal's structure and ground state.", "The gap in r²SCAN is typically 20 to 30% too narrow, by our tests."], "values": {"mean_charges_e": {"Na": 0.89, "In": 2.18, "N": -1.13, "H": 0.5, "F": -0.81}, "mean_basin_volumes_Å3": {"Na": 7.1, "In": 11.0, "N": 14.0, "H": 2.5, "F": 15.2}}, "structure": {"cell": {"a": 8.571}, "sites": [["Na", "4a", 0, 0, 0], ["In", "4b", 0.5, 0.5, 0.5], ["N", "8c", 0.25, 0.25, 0.25], ["H", "32f", 0.1812, 0.1812, 0.1812], ["F", "24e", 0.2569, 0, 0]], "relaxed_in": "r²SCAN", "starting_structure": "a calculated one from the Materials Project"}, "ground_state": {"method": "r²SCAN", "program": "our DFT code", "energy_above_hull_meV_per_atom": 7, "magnetic_order": "none"}, "run_times": {"this_property": ["Our DFT code, r²SCAN single point with Bader charges (18 atoms, 6×6×6 k-mesh): 12 s on 4 vCPUs (AMD EPYC)."]}}